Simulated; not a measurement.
{"material": "amorphous Zr₉₀La₁₀ oxynitride with 39% N", "nominal_atomic_percent": {"La": 3.8, "N": 24.18, "O": 37.82, "Zr": 34.2}, "how_its_cells_were_made": "The learned potential PET-MAD-S 1.6 cooled 6 melts of about 100 atoms (starting temperature 4000 to 4500 K) at 88 to 890 K/ps, with its pressure corrected to DFT's, to 45% of their starting temperature, and then to 300 K in a few ps. VASP, in r²SCAN+rVV10 without spin, then relaxed each glass's atoms and volume at 0 K. Springs kept the hot anions from pairing. So fast a quench leaves more disorder than a real glass has, and the composition may really crystallise or unmix.", "cell": "Number 6 of 6. One cell's values scatter about the glass's.", "atoms_in_the_cell": {"La": 4, "N": 24, "O": 38, "Zr": 34}, "structure": {"method": "A learned potential's quench, last relaxed in r²SCAN+rVV10 by our DFT code.", "cubic_cell_side_angstrom": 11.083, "positions_angstrom": {"La": [[0.39, 3.51, 8.23], [0.85, 2.45, 0.4], [10.45, 0.53, 3.17], [2.56, 3.38, 3.43]], "N": [[0.2, 1.1, 7.77], [9.15, 10.62, 1.42], [8.7, 10.06, 7.31], [8.04, 7.54, 5.63], [4.96, 1.73, 7.93], [9.73, 8.11, 10.02], [7.5, 1.83, 9.01], [0.81, 9.91, 2.08], [5.85, 2.0, 5.43], [1.96, 6.99, 6.56], [9.48, 5.06, 0.63], [9.63, 5.09, 3.86], [7.15, 7.36, 8.13], [3.02, 0.68, 4.65], [4.32, 4.82, 4.62], [7.0, 4.85, 2.68], [4.42, 4.72, 10.24], [7.24, 8.55, 0.07], [6.65, 0.08, 0.38], [0.14, 2.31, 4.85], [3.97, 10.75, 1.25], [1.87, 6.64, 9.6], [9.89, 2.53, 9.86], [2.82, 8.69, 3.78]], "O": [[0.42, 10.21, 5.46], [4.56, 5.75, 1.65], [4.51, 7.47, 10.12], [2.04, 4.34, 1.17], [6.47, 0.15, 3.08], [9.15, 10.77, 9.89], [1.2, 9.11, 8.35], [7.46, 4.62, 8.33], [2.71, 0.51, 7.3], [7.52, 3.04, 0.61], [6.12, 10.29, 5.81], [0.11, 7.81, 4.45], [6.97, 5.6, 10.75], [6.0, 9.89, 9.08], [10.22, 4.68, 6.53], [3.85, 9.27, 6.65], [4.95, 2.96, 2.46], [2.57, 7.27, 1.6], [1.63, 1.45, 2.33], [4.93, 2.2, 10.81], [2.17, 2.13, 9.56], [1.71, 4.87, 4.97], [3.39, 9.86, 9.65], [5.4, 8.59, 1.95], [8.45, 1.94, 6.46], [8.33, 2.27, 3.78], [8.16, 7.73, 2.5], [4.58, 6.92, 7.46], [9.91, 5.48, 8.89], [10.26, 7.31, 6.96], [5.07, 4.41, 7.63], [2.54, 3.9, 7.5], [5.6, 7.39, 4.61], [7.43, 4.62, 5.65], [8.77, 10.25, 4.29], [0.66, 0.08, 10.7], [10.52, 7.76, 1.31], [9.88, 2.16, 1.56]], "Zr": [[8.87, 3.93, 2.16], [5.94, 3.76, 4.18], [7.89, 6.32, 3.93], [3.42, 5.36, 6.36], [7.95, 9.03, 9.19], [4.33, 7.33, 2.99], [5.73, 4.31, 0.85], [10.54, 9.68, 0.31], [5.74, 5.93, 9.02], [0.96, 8.01, 2.58], [2.09, 8.84, 5.65], [8.47, 6.06, 7.15], [2.94, 5.86, 0.18], [6.01, 8.27, 6.37], [9.5, 3.33, 5.15], [2.64, 10.73, 2.77], [6.61, 2.91, 7.28], [1.19, 0.93, 5.94], [1.75, 11.07, 9.02], [5.89, 0.81, 9.53], [7.42, 9.65, 1.98], [5.09, 9.26, 11.02], [5.32, 1.08, 1.54], [8.69, 7.03, 0.56], [3.84, 3.15, 8.97], [8.65, 4.17, 10.05], [8.58, 1.21, 0.12], [4.41, 0.43, 6.18], [3.11, 8.07, 8.59], [7.34, 0.65, 4.86], [9.51, 9.06, 5.8], [9.28, 0.83, 8.14], [0.06, 7.27, 8.85], [0.27, 6.08, 5.47]]}}, "density": {"method": "The volume that VASP's r²SCAN+rVV10 gave after the learned potential's quench.", "known_error": "It was 4% from the measured density (root mean square) in 45 oxide glasses and dense films.", "g_per_cm3": 5.61}, "thermal_conductivity": {"method": "Calculated by the harmonic theory of Allen and Feldman, in r²SCAN+rVV10 without spin, by our plane-wave PAW DFT code. That relaxed the cell's atoms again at its volume, to 0.003 eV/Å, and found its force constants by perturbation theory, at 500 eV and Γ. They were interpolated to 4×4×4 wavevectors, with the long-ranged forces of the Born charges. A mode's diffusivity sums its couplings to the others by the heat flux, and we gave that sum's delta function a Gaussian's standard deviation of 1.1 meV, which is four spacings of the lower half of the modes. The modes have Bose–Einstein statistics, and the structure is frozen at every temperature. Anharmonicity, the long free paths of sound waves, any electrons' heat and a film's interfaces are left out.", "known_error": "It usually reads low, and it failed its check on films. For about 55 bulk oxide glasses at room temperature, it gave a median 0.8 of the measured value, and 0.65 to 1.1 for eight in ten. About a quarter of those were measured as diffusivities, which we multiplied by our own heat capacities. For 19 oxide and nitride films the median was 0.8 too, but that range was 0.5 to 1.6, and it predicted the changes between one laboratory's films no better than assuming none. In–Zn and In–Ga–Zn oxides read 0.45 to 0.75, and no oxide of Hf or Zr could be checked. Other temperatures are nearly unchecked, and the cold values can be much lower still, as Si₃N₄'s was at 100 K.", "at_300_k_w_per_m_k": 0.934, "along_x_y_and_z_at_300_k_w_per_m_k": [0.913, 0.917, 0.97], "by_temperature_w_per_m_k": {"100 K": 0.457, "150 K": 0.643, "200 K": 0.776, "250 K": 0.868, "300 K": 0.934, "400 K": 1.01, "500 K": 1.06, "600 K": 1.08}}, "dielectric_response": {"method": "Perturbation theory in r²SCAN+rVV10 by our DFT code, on a shifted 2×2×2 mesh, with the ions' part from the harmonic modes at Γ. One soft mode can dominate that part in a cell.", "known_error": "These weren't themselves checked against measurements. In 356 oxide cells both constants were a median 2% above those of a method in VASP, whose static constant erred by about 25% against measured oxides. That one was 1.6 to 1.8 times too high for five of nine films with much La or Zr, and only 0.4 to 0.6 of the four highest measured constants, those of Nb₂O₅, SrTa₂O₆, LaLuO₃ and a bismuth borate.", "electronic_dielectric_constant": 5.96, "static_dielectric_constant": 28.8, "mean_born_charges_e": {"La": 4.38, "N": -3.42, "O": -2.78, "Zr": 5.0}}, "notes_on_the_results": {"remarks": ["1 of the 6 melts showed Bragg peaks at first, and ended amorphous only when cooled again, faster."]}, "run_times": ["r²SCAN+rVV10 relaxation, perturbation theory with a field and Allen–Feldman sums in our DFT code (100 atoms): 568 s on 16 vCPUs (AMD EPYC)."]}